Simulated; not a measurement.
{"formula": "Sc2Mn4Ni3C3", "space_group": "C2/c", "property": "electric field gradients and quadrupole couplings", "method": {"name": "r²SCAN", "program": "our DFT code", "known_error": "In our tests on 74 crystals, none a known magnet or with a U, 83 quadrupole couplings lay typically 10% from the measured ones, but small ones can be far off, and in four salts with nearly degenerate d orbitals Fe's Mössbauer splittings were mostly 1.6 to 3 times too large."}, "notes": ["The gradients are for atoms at rest. Vzz is the tensor's principal value of largest size. A coupling is the size of eQVzz/h, for the isotope's tabulated quadrupole moment Q (Stone, IAEA, INDC(NDS)-0833, 2021). A site's number counts its element's sites in the structure's order.", "The gradients are those of the magnetic state, whose order, uneven filling of the orbitals or slight distortion can give a site a gradient or an asymmetry that the structure's symmetry forbids. Where it makes a site's atoms differ, the largest is given. An NQR line leaves out the hyperfine field of that order, which would split it.", "The remaining notes are on the crystal's structure and ground state.", "r²SCAN can give a metal moments that are too large, or that the real one lacks, and can choose the wrong order."], "caution": "Some of these results are doubtful; see the notes after them.", "structure": {"cell": {"a": 8.778, "b": 5.07, "c": 12.587, "beta": 103.99}, "sites": [["Sc", "8f", 0.0394, 0.0823, 0.878], ["Mn", "8f", 0.1109, 0.4064, 0.082], ["Mn", "8f", 0.227, 0.4216, 0.4187], ["Ni", "4e", 0, 0.4247, 0.25], ["Ni", "8f", 0.257, 0.3447, 0.7482], ["C", "4c", 0.25, 0.25, 0], ["C", "8f", 0.0883, 0.2634, 0.5]], "relaxed_in": "r²SCAN", "starting_structure": "a calculated one from the Open Quantum Materials Database"}, "values": {"sites": {"Sc": {"Vzz_1e21_V_per_m2": 1.71, "asymmetry": 0.88, "Vzz_axis": "at 65° to its shortest bond (to C)", "isotope": "45Sc", "quadrupole_coupling_size_MHz": 9.1, "highest_NQR_line_MHz": 1.79}, "Mn1": {"Vzz_1e21_V_per_m2": 1.35, "asymmetry": 0.92, "isotope": "55Mn", "quadrupole_coupling_size_MHz": 10.8, "highest_NQR_line_MHz": 2.89}, "Mn2": {"Vzz_1e21_V_per_m2": 1.7, "asymmetry": 0.7, "isotope": "55Mn", "quadrupole_coupling_size_MHz": 13.6, "highest_NQR_line_MHz": 3.76}, "Ni1": {"Vzz_1e21_V_per_m2": 2.33, "asymmetry": 0.7, "isotope": "61Ni", "quadrupole_coupling_size_MHz": 9.12, "highest_NQR_line_MHz": 4.91}, "Ni2": {"Vzz_1e21_V_per_m2": 2.33, "asymmetry": 0.58, "isotope": "61Ni", "quadrupole_coupling_size_MHz": 9.11, "highest_NQR_line_MHz": 4.81}, "C1": {"Vzz_1e21_V_per_m2": -0.55, "asymmetry": 0.86}, "C2": {"Vzz_1e21_V_per_m2": 0.62, "asymmetry": 0.13}}}, "ground_state": {"method": "r²SCAN", "program": "our DFT code", "energy_above_hull_meV_per_atom": 110, "magnetic_order": "antiferromagnetic"}, "notes_on_the_results": {"notes": ["The gradient at Ni1 and Ni2 is less sure than the known error says. In our repeats of gradients over 0.3 × 10²¹ V/m² that passed our other checks, our DFT code's and VASP's sizes differed by over a quarter at 17 of 48 sites of Ni and 12 of 44 of Ir, against 4% of all others.", "At Mn1, Mn2, Ni1, Ni2, C1 and C2, a coarser mesh of k-points may change the gradient by up to a quarter, or by 0.04 × 10²¹ V/m² where it is small.", "Where the asymmetry is near 1, Vzz's sign and axis say little."]}, "run_times": {"this_property": ["Our DFT code, r²SCAN single point with electric field gradients, 2 runs (24 atoms, spin-polarised): 2.6 min (336 k-points) and 4.4 min (720 k-points) on 16 vCPUs (AMD EPYC)."]}}